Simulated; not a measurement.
{"formula": "C4H10Cl4HfSe2", "space_group": "P2_1", "property": "effective masses", "method": {"name": "r²SCAN+rVV10 without spin–orbit coupling or phonons, as the bare bands' conductivity masses, averaged over each edge's carriers at 300 K", "program": "The DFT code and BoltzTraP2 26.3.1", "known_error": "We have no test on crystals of molecules or on bands as narrow as its electrons', whose masses depend strongly on the functional, and whose real carriers often hop as small polarons."}, "notes": ["A carrier's mass is the harmonic mean over directions.", "The distance to the next band is the least at one k-point, among the states within 0.1 eV of the edge.", "A density-of-states mass gives the effective density of states at 300 K, and can lie under the conductivity mass where a band isn't parabolic.", "Values are capped at 50 mₑ. A heavier mass is only rough, and the interpolation's noise can make it far too light.", "Coordinates of k are in the reciprocal axes of the conventional cell.", "The remaining notes are on the crystal's structure and ground state.", "In a crystal of molecules, the gap in r²SCAN+rVV10 was typically 35 to 45% narrower than by G₀W₀ in our tests."], "caution": "Some of these results are doubtful; see the notes after them.", "values": {"electron_mass_mₑ": 34, "electron_masses_by_direction_mₑ": {"along b": 16, "along [101]": "over 50", "at 6° from [10−1]": "over 50"}, "electron_density_of_states_mass_mₑ": 15, "effective_density_of_conduction_states_at_300_K_per_cm3": 1.4e+21, "conduction_bottom_at": "Γ", "distance_to_the_next_conduction_band_eV": 0.0, "hole_mass_mₑ": 2.5, "hole_masses_by_direction_mₑ": {"along b": 1.2, "along a": 3.0, "normal to the ab plane": "over 50"}, "hole_density_of_states_mass_mₑ": 3.7, "effective_density_of_valence_states_at_300_K_per_cm3": 1.8e+20, "valence_top_at": "Γ", "distance_to_the_next_valence_band_eV": 0.13}, "structure": {"cell": {"a": 7.407, "b": 11.528, "c": 8.067, "beta": 116.03}, "sites": [["Hf", "2a", 0.1816, -0.0008, 0.2578], ["C", "2a", 0.0253, 0.0882, 0.7456], ["C", "2a", 0.3083, 0.3542, 0.6537], ["C", "2a", 0.3994, 0.8813, 0.9517], ["C", "2a", 0.449, 0.0077, 0.9503], ["H", "2a", 0.0582, 0.1225, 0.6362], ["H", "2a", -0.0116, -0.0035, 0.7265], ["H", "2a", 0.0973, 0.6364, 0.2472], ["H", "2a", 0.2198, 0.3063, 0.7081], ["H", "2a", 0.2474, 0.8602, 0.8508], ["H", "2a", 0.2762, 0.4465, 0.6462], ["H", "2a", 0.2822, 0.3211, 0.5186], ["H", "2a", 0.4049, 0.5312, 0.9398], ["H", "2a", 0.4489, 0.0313, 0.819], ["H", "2a", 0.504, 0.8274, 0.9235], ["Se", "2a", 0.2584, 0.1136, 0.981], ["Se", "2a", 0.4096, 0.825, 0.1846], ["Cl", "2a", 0.0361, 0.6504, 0.7443], ["Cl", "2a", 0.0772, 0.3957, 0.9939], ["Cl", "2a", 0.1996, 0.8725, 0.4938], ["Cl", "2a", 0.4891, 0.0998, 0.442]], "relaxed_in": "r²SCAN+rVV10", "starting_structure": "a measured one from the Crystallography Open Database"}, "ground_state": {"method": "r²SCAN+rVV10", "program": "dft", "energy_above_hull_meV_per_atom": 53, "magnetic_order": "none"}, "notes_on_the_results": {"notes": ["Electrons, whose edge lies at Γ: 15.7 mₑ along b, 60 along [101] and 120 at 6° from [10−1], with a harmonic mean of 33.7. Their density-of-states mass, with all bands and valleys, is 14.9 mₑ. At the edge's own wavevector, the next band lies 0.10 eV higher. Among the states within 0.1 eV of the edge, that vertical distance falls to zero.", "Holes, whose edge lies at Γ: 1.18 mₑ along b, 3.04 along a and 84 normal to the ab plane, with a harmonic mean of 2.52. Their density-of-states mass, with all bands and valleys, is 3.68 mₑ. At the edge's own wavevector, the next band lies 0.26 eV lower. Among the states within 0.1 eV of the edge, that vertical distance falls to about 0.13 eV.", "With spin–orbit coupling the conduction bottom is at a point near k = (0, 0.17, 0), so the electrons' masses may differ from these."]}, "run_times": {"this_property": ["r²SCAN+rVV10 single point with band energies, 6 runs (42 atoms, 20 k-points): from 28 s (bands at 33 k-points) to 3.9 min (bands at 320 k-points) on 16 vCPUs (Intel Xeon), summing to 15 min.", "BoltzTraP2, band interpolation and Boltzmann transport (42 atoms, 10 bands, 503 irreducible k-points): 25 s on 4 vCPUs (Intel Xeon).", "Together these used 3.9 vCPU-hours."]}}